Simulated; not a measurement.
{"formula": "YScO3", "space_group": "Pnma", "property": "thermal expansion", "method": {"name": "the quasi-harmonic approximation to first order (Grüneisen's relation), by finite displacements in r²SCAN", "program": "The DFT code for the forces and stresses, with our own scripts for the phonons and their sums", "known_error": "In our test of r²SCAN on 31 insulators without moments, mostly simple and all bonded in three dimensions, the mean coefficient near 300 K was typically 9% from the measured one, and nine in ten were within 20%, while the seven whose axes were compared, all uniaxial, were typically 1 × 10⁻⁶/K off along an axis and 4 at worst, which a crystal that expands more may exceed."}, "notes": ["The phonons are frozen waves at 4 special wavevectors, in supercells of up to 40 atoms, with the crystal pulled and pushed by up to 0.8%.", "The modes and the stiffness are kept as at 0 K, so above 300 K a real crystal's coefficient usually rises further than these do.", "The full quasi-harmonic approximation, which lets the crystal soften as it swells and here, as a simplification, takes each frequency as a straight line in the strain, tends to overshoot in insulators.", "The listed modes are at the volume of 0 K, and their Grüneisen parameters are for pressure from all sides. A single mode's is less sure than a group's, above all at a low frequency.", "Left out are defects, melting and other changes of phase, and any anharmonicity beyond the modes' shift with strain.", "A mean coefficient is over the directions, and at one temperature unless a range is named. The bulk moduli are Reuss's bound. Those at 0 and 300 K are the static lattice's at those temperatures' volumes, so they have only the softening that comes from swelling. The modes are grouped by frequency, and their Grüneisen parameters are weighted by heat capacity. Those, the thermal pressures and any compliances are at the volume of 0 K with zero-point motion, and the mean coefficient is the thermal pressure over three times the modulus there.", "Wavevectors q are in the reciprocal axes of the conventional cell.", "The remaining notes are on the crystal's structure and ground state.", "The gap in r²SCAN is typically 20 to 30% too narrow, by our tests."], "values": {"mean_linear_expansion_at_300_K_1e-6_per_K": 7.3, "expansion_by_axis_at_300_K_1e-6_per_K": {"a": 7.0, "b": 2.4, "c": 12.5}, "thermal_pressure_by_axis_at_300_K_MPa_per_K": {"a": 4.3, "b": 2.8, "c": 4.9}, "compliances_at_0_K_per_TPa": {"S11": 3.8, "S22": 5.93, "S33": 4.35, "S12": -1.54, "S13": -0.98, "S23": -1.61}, "mean_linear_expansion_by_temperature_1e-6_per_K": {"100 K": 2.7, "200 K": 5.8, "300 K": 7.3, "400 K": 8.1, "500 K": 8.5, "700 K": 8.9, "1000 K": 9.1, "1300 K": 9.2}, "mean_linear_expansion_from_300_to_1000_K_1e-6_per_K": 8.6, "fully_quasi_harmonic_expansion_at_300_K_1e-6_per_K": 7.6, "mean_gruneisen_parameter_at_300_K": 1.42, "mean_frequency_by_third_of_the_modes_cm-1": {"lowest": 158, "middle": 336, "highest": 515}, "gruneisen_parameter_by_third_of_the_modes": {"lowest": 1.3, "middle": 1.4, "highest": 1.6}, "part_of_mean_expansion_by_third_of_the_modes_1e-6_per_K": {"lowest": 2.8, "middle": 2.4, "highest": 2.1}, "thermal_pressure_at_300_K_MPa_per_K": 3.8, "zero_point_swelling_percent_of_volume": 0.68, "volume_at_300_K_Å3_per_atom": 12.38, "density_at_300_K_g_per_cm3": 4.88, "static_bulk_modulus_GPa": 176, "bulk_modulus_at_0_K_GPa": 172, "bulk_modulus_at_300_K_GPa": 170, "heat_capacity_at_constant_pressure_at_300_K_J_per_K_mol_atoms": 19.9, "specific_heat_at_300_K_J_per_g_K": 0.547, "calculated_wavevectors": [{"at": "q = (0, 1/2, 0)", "percent_of_zone": 25.0, "modes_as_cm-1_and_gruneisen_parameter": [[82, 0.9], [82, 0.9], [88, 2.4], [88, 2.4], [95, 1.7], [95, 1.7], [135, 1.8], [135, 1.8], [148, 1.9], [148, 1.9], [157, 1.1], [157, 1.1], [173, 1.54], [173, 1.54], [200, 1.93], [200, 1.93], [228, 1.4], [228, 1.4], [244, 1.28], [244, 1.28], [267, 1.9], [267, 1.9], [270, 0.8], [270, 0.8], [300, 0.99], [300, 0.99], [313, 0.97], [313, 0.97], [329, 1.48], [329, 1.48], [340, 0.81], [340, 0.81], [369, 1.44], [369, 1.44], [372, 1.39], [372, 1.39], [394, 1.88], [394, 1.88], [405, 1.5], [405, 1.5], [438, 1.53], [438, 1.53], [441, 2.71], [441, 2.71], [466, 1.36], [466, 1.36], [474, 1.84], [474, 1.84], [495, 1.56], [495, 1.56], [505, 1.38], [505, 1.38], [519, 1.09], [519, 1.09], [533, 1.08], [533, 1.08], [632, 1.55], [632, 1.55], [661, 1.21], [661, 1.21]]}, {"at": "q = (1/2, 1/2, 0)", "percent_of_zone": 25.0, "modes_as_cm-1_and_gruneisen_parameter": [[79, 1.7], [79, 1.7], [79, 1.7], [79, 1.7], [123, 1.5], [123, 1.5], [123, 1.5], [123, 1.5], [154, 1.1], [154, 1.1], [154, 1.1], [154, 1.1], [201, 1.11], [201, 1.11], [201, 1.11], [201, 1.11], [247, 1.49], [247, 1.49], [247, 1.49], [247, 1.49], [271, 1.46], [271, 1.46], [271, 1.46], [271, 1.46], [305, 1.04], [305, 1.04], [305, 1.04], [305, 1.04], [341, 1.33], [341, 1.33], [341, 1.33], [341, 1.33], [357, 1.33], [357, 1.33], [357, 1.33], [357, 1.33], [405, 1.44], [405, 1.44], [405, 1.44], [405, 1.44], [426, 1.79], [426, 1.79], [426, 1.79], [426, 1.79], [466, 2.0], [466, 2.0], [466, 2.0], [466, 2.0], [496, 1.62], [496, 1.62], [496, 1.62], [496, 1.62], [532, 1.03], [532, 1.03], [532, 1.03], [532, 1.03], [663, 1.3], [663, 1.3], [663, 1.3], [663, 1.3]]}, {"at": "q = (0, 1/2, 1/2)", "percent_of_zone": 25.0, "modes_as_cm-1_and_gruneisen_parameter": [[92, 2.8], [92, 2.8], [105, 0.2], [105, 0.2], [112, 2.3], [112, 2.3], [125, 0.3], [125, 0.3], [134, 1.5], [134, 1.5], [150, 1.2], [150, 1.2], [175, 1.71], [175, 1.71], [198, 1.6], [198, 1.6], [230, 1.02], [230, 1.02], [258, 1.13], [258, 1.13], [265, 1.72], [265, 1.72], [280, 1.54], [280, 1.54], [295, 1.12], [295, 1.12], [304, 1.01], [304, 1.01], [336, 1.31], [336, 1.31], [356, 1.34], [356, 1.34], [359, 1.88], [359, 1.88], [362, 0.82], [362, 0.82], [397, 1.82], [397, 1.82], [399, 1.36], [399, 1.36], [426, 1.56], [426, 1.56], [433, 1.57], [433, 1.57], [445, 2.68], [445, 2.68], [471, 1.83], [471, 1.83], [476, 2.0], [476, 2.0], [488, 1.55], [488, 1.55], [539, 0.98], [539, 0.98], [564, 1.01], [564, 1.01], [655, 1.24], [655, 1.24], [664, 1.25], [664, 1.25]]}, {"at": "q = (1/2, 1/2, 1/2)", "percent_of_zone": 25.0, "modes_as_cm-1_and_gruneisen_parameter": [[107, 1.4], [107, 1.4], [107, 1.4], [107, 1.4], [115, 1.1], [115, 1.1], [115, 1.1], [115, 1.1], [157, 1.1], [157, 1.1], [157, 1.1], [157, 1.1], [204, 0.86], [204, 0.86], [204, 0.86], [204, 0.86], [224, 0.85], [224, 0.85], [224, 0.85], [224, 0.85], [246, 1.18], [246, 1.18], [246, 1.18], [246, 1.18], [306, 1.63], [306, 1.63], [306, 1.63], [306, 1.63], [334, 1.52], [334, 1.52], [334, 1.52], [334, 1.52], [386, 1.49], [386, 1.49], [386, 1.49], [386, 1.49], [407, 1.48], [407, 1.48], [407, 1.48], [407, 1.48], [410, 1.98], [410, 1.98], [410, 1.98], [410, 1.98], [460, 2.04], [460, 2.04], [460, 2.04], [460, 2.04], [489, 1.69], [489, 1.69], [489, 1.69], [489, 1.69], [552, 0.9], [552, 0.9], [552, 0.9], [552, 0.9], [646, 1.27], [646, 1.27], [646, 1.27], [646, 1.27]]}]}, "measured": ["Measured: density 4.931 g/cm³ (perovskite, from unit-cell volume)."], "structure": {"cell": {"a": 5.712, "b": 7.911, "c": 5.421}, "sites": [["Y", "4c", 0.0631, 0.25, 0.4803], ["Sc", "4a", 0, 0, 0], ["O", "4c", 0.4433, 0.25, 0.6292], ["O", "8d", 0.1939, 0.5677, 0.691]], "relaxed_in": "r²SCAN", "starting_structure": "a calculated one from the Materials Project"}, "ground_state": {"method": "r²SCAN", "program": "dft", "energy_above_hull_meV_per_atom": 15, "magnetic_order": "none"}, "notes_on_the_results": {"notes": ["As a check, a set that samples the zone more coarsely (one special wavevector, in a supercell of 40 atoms) gives a mean coefficient of 7.4 × 10⁻⁶/K and a mean Grüneisen parameter of 1.44. Along an axis the two sets' coefficients differ by up to 1.1 × 10⁻⁶/K. Both sets were chosen by the learned potentials PET-OMAD and PET-MAD, which give 9.9 and 7.6 × 10⁻⁶/K for the mean coefficient, on structures that the potentials relaxed and DFT didn't.", "In the coarser set of wavevectors, the Grüneisen parameters of the groups of modes differ by up to 0.03, and their mean frequencies by up to 1%.", "No mode at these wavevectors has a negative Grüneisen parameter.", "In DFT the crystal has no imaginary mode at the wavevectors that were calculated for these numbers, near the volume that zero-point motion gives it. It is stable throughout the zone in the learned potentials PET-OMAD, PET-MAD and PET-OMat, on structures that the potentials relaxed and DFT didn't.", "A separate calculation of its harmonic spectrum, by frozen waves, found no imaginary mode at its own wavevectors."]}, "run_times": {"this_property": ["The learned potential PET-OMAD, relaxation, and quasi-harmonic phonons in supercells (20-atom unit cell): 3.7 min on 4 vCPUs (Intel Xeon).", "The learned potential PET-MAD, relaxation, and quasi-harmonic phonons in supercells (20-atom unit cell): 5.1 min on 4 vCPUs (Intel Xeon).", "The learned potential PET-OMat, relaxation, and quasi-harmonic phonons in supercells (20-atom unit cell): 4.0 min on 4 vCPUs (AMD EPYC).", "r²SCAN single point, 30 runs (20 atoms, 96 k-points): 15 to 27 s each on 4 vCPUs, summing to 9.0 min.", "r²SCAN single point, 192 runs (40 atoms): from 13 s (18 k-points) to 30 s (24 k-points) on 16 vCPUs (AMD EPYC), summing to 60 min.", "Together these used 17 vCPU-hours."]}}